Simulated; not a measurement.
{"formula": "SrCoF4", "space_group": "Ama2", "property": "orbital make-up of the electronic states", "method": {"name": "r²SCAN+U (U = 2.3 eV on Co), with Löwdin's projections of the states", "program": "our DFT code", "known_error": "In our tests on eleven compounds of Cr to Ni, VASP's U, which acts on other orbitals than our DFT code's, gave the d states 1 to 9 points more of the valence edge, in one made the lowest empty state another band's, and moved the d states' centre up by up to 0.4 eV and the anion's p down by up to 0.6 in the five where those were compared, while another choice of orbitals often changes a share by 10 to 60% of itself."}, "notes": ["Our DFT code projects the states on free atoms' orbitals, made orthogonal by Löwdin's method, and our own script averages over energy, so counts and shares are approximate.", "A shell's centre is the mean energy of the middle 80% of its filled states, over all its element's atoms, and its marks are the means around their 10% and 90% points. Its count includes its share of the bonds, so a formally empty shell has one too.", "What a shell has below the lowest energy that is counted, as in the 2s bands of N, O and F, is left out, so its count can be short.", "Energies are from the valence-band top, and states are counted down to −12 eV. A shell may have gaps between its marks, so its centre is a mean and needn't be a level. Weight in a distant band can pull a mark far out, and the centre too.", "The U lowers the filled states of the shell that it acts on and raises the empty ones, so these figures depend on its size.", "The shares of the highest filled and the lowest empty state are means over any states that are degenerate with them. Those within 0.3 eV can differ, since a flatter band nearby can outweigh that state.", "The rest of the states lies in shells that aren't named, such as most elements' outer s, or in no orbital, as between the atoms. Most metals' empty p shells aren't projected on, so their neighbours' counts and shares take in part of that weight.", "The empty d shell of Sr is projected on for the shares, and not for the counts.", "The d shell of Sr is wide enough to take in part of the neighbours' states, so its weight in the filled states can be too high.", "The remaining notes are on the crystal's structure and ground state.", "In our tests on five chlorides and bromides, the gap in r²SCAN with a U was up to 1.5 eV too narrow. We have tested no fluoride, whose gap may be several eV too narrow.", "r²SCAN+U can choose the wrong magnetic order, or give one to a crystal that really has none.", "With a U, an order of the d orbitals can distort a crystal far more than it really does."], "caution": "The crystal's structure or ground state is in some doubt; see the notes after the results.", "structure": {"cell": {"a": 5.553, "b": 14.945, "c": 4.109}, "sites": [["Sr", "4b", 0.25, 0.1683, 0], ["Co", "4b", 0.25, 0.4072, 0.0091], ["F", "4a", 0, 0, 0.5327], ["F", "4b", 0.25, 0.3926, 0.5112], ["F", "8c", 0.0064, 0.1899, 0.5018]], "relaxed_in": "r²SCAN+U (U = 2.3 eV on Co)", "starting_structure": "a calculated one from the Alexandria database"}, "values": {"filled_shells": {"Co 3d": {"electrons_per_atom": 7.1, "centre_eV": -2.16, "lower_mark_eV": -5.5, "upper_mark_eV": -0.1}, "F 2p": {"electrons_per_atom": 5.8, "centre_eV": -4.06, "lower_mark_eV": -5.5, "upper_mark_eV": -2.5}}, "shares_within_0.3_eV_of_the_valence_band_top_percent": {"Co 3d": 86, "F 2p": 13}, "shares_within_0.3_eV_of_the_conduction_band_bottom_percent": {"Co 3d": 96, "F 2p": 3, "the rest": 1}, "shares_of_the_highest_filled_state_percent": {"Co 3d": 84, "F 2p": 15}, "shares_of_the_lowest_empty_state_percent": {"Co 3d": 96, "F 2p": 3, "the rest": 1}}, "ground_state": {"method": "r²SCAN+U", "program": "our DFT code", "energy_above_hull_meV_per_atom": 70, "magnetic_order": "antiferromagnetic"}, "notes_on_the_results": {"notes": ["The remaining notes are on the crystal's structure and ground state.", "The crystal's relaxation began in space group Cmcm with 12 atoms in the primitive cell, and didn't keep that symmetry.", "Another structure of this formula, one built by analogy with a form of BaCoF₄, in space group Cmc2_1, lies 42 meV per atom below the crystal.", "The electrons with a U may settle in several states, and this is the lowest that a search found in this cell."]}, "run_times": {"this_property": ["Our DFT code, r²SCAN+U single point with density of states, 2 runs (24 atoms, 80 k-points, 560-point k-mesh for the density of states, spin-polarised): 1.9 to 2.0 min each on 16 vCPUs (AMD EPYC).", "Of these, the runs added for the analysis of the shells (methods run: r²SCAN+U) used 30 vCPU-minutes.", "Of these, the runs added for the analysis of the band edges (methods run: r²SCAN+U) used 32 vCPU-minutes.", "A calculation may also rest on runs that weren't added for it."]}}